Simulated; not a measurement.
{"formula": "TlHPO3", "space_group": "P2_1/c", "property": "elastic stiffness", "method": {"name": "r²SCAN, from the stresses under strains of about 1% with the atoms relaxed, at 0 K", "program": "dft", "known_error": "In our tests of r²SCAN on semiconductors and insulators without moments, the bulk modulus was typically 6% from the measured one (167 crystals), and the shear modulus 4%, mostly too high (57)."}, "notes": ["The constants are the independent ones, in Voigt's notation, with x along a and y in the plane of a and b.", "The first three moduli are a polycrystal's, as Hill's means of Reuss's and Voigt's bounds, and they give the sound speeds and the Debye temperature. The hydrostatic bulk modulus is a single crystal's, in the limit of zero pressure. The minimum conductivity is Cahill's estimate of what vibrations alone would carry in the same solid fully disordered, at high temperature, and isn't the crystal's.", "An elastically stable crystal can still have unstable vibrations.", "The values leave out spin–orbit coupling.", "The remaining notes are on the crystal's structure and ground state.", "The gap in r²SCAN is typically 20 to 30% too narrow, by our tests.", "With spin–orbit coupling a gap in r²SCAN is usually too narrow, so it needn't be nearer the real one than the gap without."], "values": {"bulk_modulus_GPa": 20.3, "shear_modulus_GPa": 10.7, "young_modulus_GPa": 27.4, "poisson_ratio": 0.28, "elastically_stable": true, "elastic_constants_GPa": {"C11": 33.0, "C12": 14.8, "C13": 13.4, "C22": 38.9, "C23": 19.5, "C33": 22.6, "C44": 19.1, "C55": 13.7, "C66": 12.1, "C15": -0.8, "C25": -3.9, "C35": 0.1, "C46": 0.4}, "density_g_per_cm3": 5.15, "hydrostatic_bulk_modulus_GPa": 19.5, "bulk_modulus_bounds_GPa": [19.5, 21.1], "shear_modulus_bounds_GPa": [9.4, 12.1], "universal_anisotropy_index": 1.5, "bulk_over_shear_modulus": 1.89, "young_moduli_along_x_y_z_GPa": [24.6, 20.6, 11.2], "linear_compressibilities_along_x_y_z_per_TPa": [15.8, 4.24, 31.2], "longitudinal_sound_speed_km_per_s": 2.59, "transverse_sound_speed_km_per_s": 1.44, "mean_sound_speed_km_per_s": 1.61, "debye_temperature_K": 193, "minimum_lattice_thermal_conductivity_W_per_m_K": 0.5}, "structure": {"cell": {"a": 5.602, "b": 8.443, "c": 7.788, "beta": 95.3}, "sites": [["Tl", "4e", 0.0299, 0.2428, 0.0932], ["H", "4e", 0.4506, 0.6466, 0.693], ["P", "4e", 0.4789, 0.5508, 0.127], ["O", "4e", 0.2184, 0.5407, 0.1604], ["O", "4e", 0.3578, 0.5553, 0.741], ["O", "4e", 0.4075, 0.2146, 0.3706]], "relaxed_in": "r²SCAN", "starting_structure": "a calculated one from the Materials Project"}, "ground_state": {"method": "r²SCAN", "program": "dft", "energy_above_hull_meV_per_atom": 39, "magnetic_order": "none"}, "run_times": {"this_property": ["r²SCAN relaxation in a fixed cell for the elastic constants, 9 runs (24 atoms, 48 k-points): from 10 s (1 step) to 36 s (8 steps) on 16 vCPUs (AMD EPYC), summing to 3.8 min."]}}